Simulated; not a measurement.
{"formula": "BaSrHfSnO6", "space_group": "F-43m", "property": "large polarons", "method": {"name": "r²SCAN, by Fröhlich's model and Feynman's solution of it, from the band masses, the Born charges and the vibrations at Γ", "program": "dft", "known_error": "In our tests on six simple semiconductors and halides, the electrons' coupling lay within 20% of the value that follows from measurements in five (listed by Devreese, arXiv:cond-mat/0004497) and was half of it in CuCl (whose measured phonon we took from memory), and holes, edges of d or f bands and compounds of Pb, Bi or Po weren't tested."}, "notes": ["Spin–orbit coupling is left out. Where an edge is made of the levels of Hf or Sn, other than s levels, it can change that carrier's mass severalfold, and the other values change with the mass.", "Masses are in electron masses, at the polar phonons' energy from each band edge, and α is the Fröhlich coupling. The model leaves out short-range forces, which can trap a carrier whatever its α.", "The remaining notes are on the crystal's structure and ground state.", "The gap in r²SCAN is typically 20 to 30% too narrow, by our tests."], "caution": "Some of these results are doubtful; see the notes after them.", "values": {"electron_frohlich_coupling": null, "electron_polaron_binding_meV": null, "electron_polaron_mass_m_e": null, "hole_frohlich_coupling": null, "hole_polaron_binding_meV": null, "hole_polaron_mass_m_e": null, "mean_longitudinal_polar_phonon_meV": null}, "structure": {"cell": {"a": 8.242}, "sites": [["Ba", "4a", 0, 0, 0], ["Sr", "4b", 0.5, 0.5, 0.5], ["Hf", "4c", 0.25, 0.25, 0.25], ["Sn", "4d", 0.75, 0.75, 0.75], ["O", "24g", -0.0008, 0.25, 0.25]], "relaxed_in": "r²SCAN", "starting_structure": "a calculated one from the Materials Project"}, "ground_state": {"method": "r²SCAN", "program": "dft", "energy_above_hull_meV_per_atom": 19, "magnetic_order": "none"}, "notes_on_the_results": {"notes": ["A vibration at Γ is imaginary, at 106i cm⁻¹, so the crystal would distort. That vibration's kinetic energy is 100% O.", "ε∞ is 4.05. What follows is for the undistorted crystal, and leaves out any vibration that stays imaginary with the long wave's own field. By the others, 1/ε∞ − 1/ε₀, as a mean over directions, is 0.223. The longitudinal polar modes that screen most lie between 17 and 91 meV. One mean stands for them only roughly. Of all this, only ε∞ counts as a value.", "Electrons, at Γ: the conductivity mass is 0.37, and α uses ⟨√m⟩² = 0.37. Summed over the polar modes, α is 2.25, and with a mean phonon of 54 meV the length √(ħ/2mω) is 13.9 Å. The polaron is bound by 125 meV, and its mass is 0.57. None of these numbers for the electrons counts as a value, since the crystal would distort.", "Holes, at Γ: the conductivity mass is 1.9, and α uses ⟨√m⟩² = 1.8, over 3 bands. Summed over the polar modes, α is 4.98, and with a mean phonon of 54 meV the length √(ħ/2mω) is 6.3 Å. The polaron is bound by 289 meV, and its mass is 8.3. The bands' mixing, which is left out, would make the polaron heavier. By direction and band, the masses run from about 0.85 to 13 or more, so one mass stands for them only roughly. None of these numbers for the holes counts as a value, since the crystal would distort."]}, "run_times": {"this_property": ["r²SCAN DFPT Γ-point phonons, permittivity and Born charges with their ground state (10 atoms, 4×4×4 k-mesh, further k-points of its own for the field's response): 55 s on 4 vCPUs (Intel Xeon).", "r²SCAN single point with band energies (10 atoms, 4×4×4 k-mesh, bands at 49 k-points): 16 s on 4 vCPUs (Intel Xeon).", "Together these used 4.7 vCPU-minutes."]}}